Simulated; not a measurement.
{"property": "XPS core-level shifts at a defect", "host": "α-quartz SiO₂", "formula": "SiO2", "space_group": "P3_221", "defect": "Pb on a site of Si", "symbol": "Pb_Si(0)", "charge": 0, "series": ["Core-level shifts of the host's atoms around a guest on a site of Si in α-quartz SiO₂"], "method": "Every value is calculated by DFT, and not measured, in the plane-wave PAW program VASP 6.6.1. The cell has 144 sites, on a lattice from r²SCAN in our DFT code, with one mean-value k-point, a cutoff of 410 eV and the PAW files O, Pb_d and Si_GW. The start is the lowest state of this charge in an earlier search of many sites, shapes and spins, in r²SCAN and HSE06. Its relaxation is in the meta-GGA r²SCAN, as a closed shell. That state's bonds, charges and core levels are used to choose at most three atoms, within 5.5 Å of the defect. On that structure, r²SCAN, the screened hybrid HSE06 and the GGA PBEsol give each one's binding energy as the difference of two total energies (ΔSCF), without and with a whole core hole. Its electron leaves the cell, the valence electrons relax, and the atoms and the other core electrons are held. The hole has no spin, and there is no spin–orbit coupling. Such an energy holds a constant of the PAW file, so only its shift is given, from a reference in the same supercell. Our own code aligns each cell with the perfect one by its far atoms' core levels, and takes out the potential of a charged defect's images, as Kumagai and Oba's point charges (Phys. Rev. B 89, 195205) in the crystal's calculated static permittivity. Bader charges are from critic2, with the smooth valence density summed in the whole density's basins, so they can differ from all-electron ones. The warm-ups start from neutral atoms' density, which in a charged cell draws a harmless warning from VASP's mixer (BRMIX).", "definitions": "A positive shift is to a higher binding energy. It's that between two peaks of one sample, with one Fermi level, in the limit of few defects. A defect that moves the Fermi level also moves all the peaks together, which isn't counted. A charged defect's own potential is counted, with no screening by free carriers or by a nearby defect of the other sign. The initial-state part is from the Kohn–Sham core level in the ground state, and the screening part is the rest, which is negative where the electrons screen the hole better than at the reference. The final state is the one that an SCF with a closed shell reached, and there are no satellites, widths or intensities. Few atoms lie beside a dilute defect, so a shift doesn't show that its peak could be seen. A small v is a vacancy.", "lab_check": "This method missed its lab check, whose mark was a mean miss of 25%. On 36 shifts of a host's atom with one or two known bonds changed, r²SCAN's mean miss was 0.63 eV, or 56% of the measured shifts' mean size (59% in HSE06 and 52% in PBEsol). Of the 34 that were measured at 0.3 eV or more, it gave 33 the right sign and 1 almost no shift, but it gave the smaller shift of Si–H in silicon the wrong sign. All are lines of O, C, Si, Ge or As, so no metal's line was checked, and none was measured at a lone defect in a bulk crystal. They are of the same bond at a surface, at an interface or in a film, where its strain, screening and charge differ. Our shift was too large in 13 of the 14 where our defect was charged (mostly O–H), and too small in 15 of the 22 where it was neutral. On 6 shifts between two forms of a guest, mostly in heavily doped or implanted samples, r²SCAN's mean miss was 2.55 eV (89%), with every sign right. Most of that miss is from two shifts in SiO₂ between forms of opposite charge, which it made about 2.5 times too large.", "known_error": "In our tests in r²SCAN, a cell about twice as large moved 35 shifts at 16 charged defects by a mean 0.02 eV (1.5% of their mean size) and at most 0.08, and 12 shifts at 6 neutral ones by a mean 0.04 eV (6%) and at most 0.15, at a deep defect in silicon. A cutoff of 600 eV with harder PAW files for the light elements moved 20 shifts by a mean 0.01 eV (0.7%). Like atoms' core levels in the perfect cells differ by up to 0.04 eV, and mostly by under 0.01, so a shift of under 0.1 eV means little. Searching 47 defects again, with three times the random moves, found a state that was over 0.1 eV lower at 5 of their 154 stable charges (3%), all in oxides.", "notes": ["Pb's own line isn't given, as this defect is the reference for Pb's other forms in this crystal.", "In our tests on a few gas molecules, the frozen core of this PAW file for Si made Si 2p shifts about 10% larger than all-electron ΔSCF's in PySCF with bonds to F or Cl, and about 20% with bonds to O."], "lines": [{"line": "O 1s", "atom": "O3", "which": "the O whose bonds the defect changes most, or one of several such, which is on or near a site of its own, 2.0 Å from the nearest part of the defect", "neighbours_in_r²SCAN": "1 Si at 1.62 Å and 1 Pb at 2.01 Å", "Bader_charge_in_r²SCAN_e": -1.33, "against": "the line of O in the perfect crystal", "shift_eV": {"r²SCAN": -0.92, "HSE06": -0.85, "PBEsol": -0.89}, "agreement_between_methods": "The three methods agree on the sign. They span 0.07 eV, or 8% of their mean size.", "parts_in_r²SCAN_eV": {"initial_state": 0.14, "screening": -1.06}, "alignment_and_images_included_in_r²SCAN_eV": 0.09, "reference_sites_in_r²SCAN": [{"neighbours": "2 Si at 1.61 to 1.62 Å", "Bader_charge_e": -1.62}]}, {"line": "Si 2p", "atom": "Si8", "which": "of the Si at and around the defect, the one with the largest initial-state shift, which is on or near a site of its own, 3.3 Å from the nearest part of the defect", "neighbours_in_r²SCAN": "4 O at 1.60 to 1.62 Å", "Bader_charge_in_r²SCAN_e": 3.22, "against": "the line of Si in the perfect crystal", "shift_eV": {"r²SCAN": -0.34, "HSE06": -0.33, "PBEsol": -0.33}, "agreement_between_methods": "The three methods agree on the sign. They span 0.01 eV, or 3% of their mean size.", "parts_in_r²SCAN_eV": {"initial_state": -0.18, "screening": -0.16}, "alignment_and_images_included_in_r²SCAN_eV": 0.09, "reference_sites_in_r²SCAN": [{"neighbours": "4 O at 1.61 to 1.62 Å", "Bader_charge_e": 3.23}]}], "structure_in_r²SCAN": {"shape": "One Pb lies on a 4-fold site of Si, with 4 O at 2.01 to 2.02 Å.", "largest_force_eV_per_Å": 0.03, "triplet_above_the_closed_shell_at_this_structure_and_k_point_eV": 3.5, "nearest_and_most_shifted_atoms": {"columns": "atom, x, y and z (Å from the defect's middle), Bader charge (e), and initial-state shift (eV; O 1s and Si 2p) from its own site in the perfect crystal, or for one of the defect's own atoms from its reference", "rows": ["Pb1 0.000 0.000 0.000 +2.16 –", "O2 -0.657 1.787 -0.649 -1.34 +0.13", "O3 1.878 0.370 0.622 -1.33 +0.14", "O4 -1.083 -0.803 1.509 -1.33 +0.11", "O5 -0.140 -1.345 -1.507 -1.34 +0.10", "Si6 2.610 -0.365 1.867 +3.22 -0.11", "Si7 -2.596 -0.401 1.909 +3.22 -0.18", "Si8 0.960 -2.460 -1.900 +3.22 -0.18", "Si9 -1.658 2.069 -1.889 +3.21 -0.15", "O10 1.831 -1.702 2.337 -1.62 +0.16", "O11 -0.632 2.457 2.356 -1.62 +0.12", "O12 -2.462 0.753 -2.372 -1.62 +0.15", "O13 -3.451 0.114 0.629 -1.62 +0.10", "O14 1.844 -2.941 -0.625 -1.62 +0.09", "O15 2.509 0.662 -2.414 -1.62 +0.12", "O16 1.376 3.599 1.149 -1.61 -0.05"]}, "primitive_cell_Å": ["4.9192 0.0000 0.0000", "-2.4596 4.2602 0.0000", "0.0000 0.0000 5.4160"], "supercell_matrix": [[-2, 1, 0], [-2, -3, 0], [2, 1, 2]], "nearest_image_Å": 13}, "run_times": ["r²SCAN relaxation in VASP, with core levels and a triplet's single point (144 atoms): 833 s on 16 vCPUs (Intel Xeon).", "r²SCAN relaxation of the perfect cell in VASP, with core levels and Bader charges (144 atoms): 271 s on 16 vCPUs (Intel Xeon).", "r²SCAN single point in VASP, and its Bader charges in critic2, 2 runs (144 atoms): 191 to 194 s each on 16 vCPUs (AMD EPYC).", "r²SCAN single points without a core hole and with each, in VASP, from a semilocal warm-up, 3 runs (144 atoms): 248 to 389 s each on 16 vCPUs (AMD EPYC, Intel Xeon).", "HSE06 single point without a core hole, in VASP, from a semilocal warm-up, 2 runs (144 atoms): 608 to 777 s each on 16 vCPUs (AMD EPYC).", "HSE06 single point with a core hole, in VASP, from a semilocal warm-up, 4 runs (144 atoms): 739 to 1,154 s each on 16 vCPUs (AMD EPYC).", "PBEsol single points without a core hole and with each, in VASP, from a semilocal warm-up, 3 runs (144 atoms): 152 to 300 s each on 16 vCPUs (AMD EPYC).", "PBEsol single point without a core hole, in VASP, from a semilocal warm-up (144 atoms): 74 s on 16 vCPUs (Intel Xeon)."]}